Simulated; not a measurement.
{"formula": "Ba2Bi2O7", "space_group": "Imma", "property": "point defect", "of": {"defect": "Cl on O's site", "site": ["O", "4e", 0, 0.25, 0.8512]}, "method": {"name": "HSE06 supercell at one k-point, with the atoms held where r²SCAN left them after a search in PBEsol, and corrected for its size", "program": "VASP 6.6.1, with our DFT code for the band gap and the permittivities, and pydefect 0.10.1 for the correction"}, "notes": ["Only the nearest neighbours are listed, so longer bonds may be left out.", "A shallow level's depth isn't the hybrid's own, since the model takes its mass and permittivity from the study in r²SCAN."], "caution": "Some of these results are doubtful; see the notes after them.", "structure": {"cell": {"a": 8.011, "b": 11.038, "c": 8.175}, "sites": [["Ba", "4a", 0, 0, 0], ["Ba", "4c", 0.25, 0.25, 0.25], ["Bi", "4b", 0, 0, 0.5], ["Bi", "4d", 0.25, 0.25, 0.75], ["O", "4e", 0, 0.25, 0.8512], ["O", "8h", 0, 0.0915, 0.2851], ["O", "16j", 0.204, 0.1192, 0.5673]], "relaxed_in": "r²SCAN", "starting_structure": "a guess, made by putting other elements into another crystal's structure, and relaxing or resizing it with learned potentials"}, "values": {"host_band_gap_eV": 1.43, "stable_charges": [1, 0], "further_charges_may_be_stable": true, "transition_levels": [{"charges": "+1/0", "above_valence_band_eV": 1.42, "below_conduction_band_eV": 0.01, "kind": "shallow donor"}]}, "ground_state": {"method": "r²SCAN", "program": "our DFT code", "energy_above_hull_meV_per_atom": 0, "magnetic_order": "none"}, "notes_on_the_results": {"notes": ["Charges from +1 to −1 were calculated, in a supercell of 88 atoms whose images lie 11.4 Å apart. There, at one mean-value k-point, away from Γ, VASP relaxed eleven defect structures with PBEsol, and then, with r²SCAN, the best at each charge that the defect held. A relaxation stops, often at its first step in the second functional, once it is predicted to gain under 4 meV more in the first or 8 meV in the second, and that gain is counted. One that runs out of steps may have up to 50 meV left. The size correction (after Kumagai and Oba) uses a static permittivity of 16.5 to 19.4 by axis. Of three sites it is on the one that is lowest at a charge of +1, by 0.47 and 0.49 eV in PBEsol. Its other charges were started only there, and on another site its levels may differ.", "VASP then ran HSE06 on two of the defect's structures and on the perfect cell, with the atoms held. Those are the states that were stable in r²SCAN or might become so, and the hybrid hasn't tested any other charge. The valence-band top is the perfect cell's highest level, moved by r²SCAN's step from its k-point to the true top, and the gap of 1.4 eV is HSE06's by our DFT code. These values leave out spin–orbit coupling, which widens the ground state's gap by 0.03 eV.", "As the Fermi level rises through the gap, the defect's charge goes from +1 to 0. (+1/0) is shallow: no deeper state of its electron was found, and a hydrogen-like model with a calculated band mass of 0.32 free-electron masses binds it by roughly 0.013 eV. No negative state was found to be stable in the gap.", "Counting from the valence-band top, the study from r²SCAN's energies, in the same gap, has (+1/0) shallow, about 0.013 eV from the conduction-band bottom by a hydrogen-like model.", "At a charge of +1, it has 2 Bi at 2.67 Å, 4 O at 2.84 Å and 4 Ba at 3.08 to 3.41 Å, where O had 2 Bi at 2.17 Å, 4 O at 2.86 Å and 2 Ba at 3.02 Å, and lies 0.5 Å off the site.", "In HSE06 some of the charge is in a band at a charge of 0, so that state is left out.", "At a charge of −1 the extra electrons spread widely from each of the search's usual starting structures that settled in PBEsol, whose conduction band lies too low. So three distorted starting structures were relaxed again at a k-point where that band lies 0.55 eV higher. None gave a settled structure with those electrons localised in the gap. A DX centre isn't ruled out.", "These further numbers aren't settled. A state at a charge of 0 isn't counted, since some of the charge is in a band. If it is counted, then by HSE06's own states, at +1 and 0, (+1/0) lies 0.29 eV inside the conduction band. The energy of so spread an electron depends on the cell. At its one k-point, the perfect crystal's lowest empty level lies 0.42 eV above the conduction-band bottom, and the electron gains up to 0.09 eV by exchange with itself.", "The remaining notes are on the crystal's structure and ground state.", "At its size, the gap in r²SCAN is typically 20 to 40% too narrow, by our tests, and can be under half the real one."], "on_the_method": {"known_error": "Twenty donors' levels were 0.13 eV from measured ones on average, but the eight deeper than 0.1 eV were 0.3 off and the worst 1.2."}}, "run_times": {"this_property": ["Our DFT code, r²SCAN single point (22 atoms, 3×3×3 k-mesh): 15 s on 4 vCPUs (AMD EPYC).", "Our DFT code, HSE06 single point with band energies (22 atoms, 48 k-points, bands at 3 k-points): 19 min on 16 vCPUs (AMD EPYC).", "Our DFT code, r²SCAN single point with band energies (22 atoms, 4×4×4 k-mesh, bands at 4 k-points): 18 s on 4 vCPUs (AMD EPYC).", "Our DFT code, r²SCAN DFPT Γ-point phonons, permittivity and Born charges with their ground state (22 atoms, 4×4×4 k-mesh, further k-points of its own for the field's response): 2.5 min on 16 vCPUs (AMD EPYC).", "pydefect, finite-size charge corrections, 14 runs: 2 to 3 s each on 4 vCPUs, summing to 38 s.", "Its runs, timed or not, include those on the perfect crystal, and the semilocal search for the defect's structures."]}}